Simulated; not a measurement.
{"formula": "C2H13B11KNO", "space_group": "C2/m", "property": "electric field gradients and quadrupole couplings", "method": {"name": "r²SCAN+rVV10", "program": "dft", "known_error": "In our tests on 74 crystals, 83 quadrupole couplings of various elements lay typically 10% from the measured ones, and within 25% four times in five, though small ones can be far off."}, "notes": ["The gradients are for atoms at rest. Vzz is the tensor's principal value of largest size. A coupling is the size of eQVzz/h, for the isotope's tabulated quadrupole moment Q (Stone, IAEA, INDC(NDS)-0833, 2021). A site's number counts its element's sites in the structure's order.", "Our tests had no ²H, and no ¹⁴N in a molecule. Where water or a CH₃, NH₃ or NH₄ group turns, a measured coupling is an average, and can be far smaller.", "The remaining notes are on the crystal's structure and ground state.", "The gap in r²SCAN+rVV10 is typically 20 to 30% too narrow, by our tests."], "values": {"sites": {"K": {"Vzz_1e21_V_per_m2": -2.41, "asymmetry": 0.37, "isotope": "39K", "quadrupole_coupling_size_MHz": 3.52, "highest_NQR_line_MHz": 1.8}, "B1": {"Vzz_1e21_V_per_m2": -0.9, "asymmetry": 0.05, "Vzz_axis": "towards a neighbouring H", "isotope": "11B", "quadrupole_coupling_size_MHz": 0.886, "highest_NQR_line_MHz": 0.443}, "B2": {"Vzz_1e21_V_per_m2": -0.77, "asymmetry": 0.19, "Vzz_axis": "towards a neighbouring H", "isotope": "11B", "quadrupole_coupling_size_MHz": 0.758, "highest_NQR_line_MHz": 0.381}, "B3": {"Vzz_1e21_V_per_m2": -1.32, "asymmetry": 0.75, "Vzz_axis": "at 13° to the line to its nearest atom, an H", "isotope": "11B", "quadrupole_coupling_size_MHz": 1.3, "highest_NQR_line_MHz": 0.708}, "B4": {"Vzz_1e21_V_per_m2": -1.02, "asymmetry": 0.12, "Vzz_axis": "towards a neighbouring H", "isotope": "11B", "quadrupole_coupling_size_MHz": 0.999, "highest_NQR_line_MHz": 0.501}, "B5": {"Vzz_1e21_V_per_m2": -1.45, "asymmetry": 0.67, "Vzz_axis": "at 13° to the line to its nearest atom, an H", "isotope": "11B", "quadrupole_coupling_size_MHz": 1.42, "highest_NQR_line_MHz": 0.761}, "B6": {"Vzz_1e21_V_per_m2": -1.32, "asymmetry": 0.74, "Vzz_axis": "at 13° to the line to its nearest atom, an H", "isotope": "11B", "quadrupole_coupling_size_MHz": 1.3, "highest_NQR_line_MHz": 0.705}, "B7": {"Vzz_1e21_V_per_m2": -0.97, "asymmetry": 0.08, "Vzz_axis": "towards a neighbouring H", "isotope": "11B", "quadrupole_coupling_size_MHz": 0.952, "highest_NQR_line_MHz": 0.476}, "C1": {"Vzz_1e21_V_per_m2": 1.58, "asymmetry": 0.33}, "C2": {"Vzz_1e21_V_per_m2": 3.92, "asymmetry": 0.59}, "O": {"Vzz_1e21_V_per_m2": -13.2, "asymmetry": 0.46, "isotope": "17O", "quadrupole_coupling_size_MHz": 8.16, "highest_NQR_line_MHz": 2.36}, "N": {"Vzz_1e21_V_per_m2": -7.32, "asymmetry": 0.56, "isotope": "14N", "quadrupole_coupling_size_MHz": 3.62, "highest_NQR_line_MHz": 3.22}, "H1": {"Vzz_1e21_V_per_m2": 2.1, "asymmetry": 0.03, "isotope": "2H", "quadrupole_coupling_size_MHz": 0.145, "highest_NQR_line_MHz": 0.11}, "H2": {"Vzz_1e21_V_per_m2": 2.0, "asymmetry": 0.07, "isotope": "2H", "quadrupole_coupling_size_MHz": 0.138, "highest_NQR_line_MHz": 0.106}, "H3": {"Vzz_1e21_V_per_m2": 2.53, "asymmetry": 0.09, "isotope": "2H", "quadrupole_coupling_size_MHz": 0.175, "highest_NQR_line_MHz": 0.135}, "H4": {"Vzz_1e21_V_per_m2": 2.63, "asymmetry": 0.23, "isotope": "2H", "quadrupole_coupling_size_MHz": 0.182, "highest_NQR_line_MHz": 0.147}, "H5": {"Vzz_1e21_V_per_m2": 2.14, "asymmetry": 0.03, "isotope": "2H", "quadrupole_coupling_size_MHz": 0.148, "highest_NQR_line_MHz": 0.112}, "H6": {"Vzz_1e21_V_per_m2": 2.03, "asymmetry": 0.05, "isotope": "2H", "quadrupole_coupling_size_MHz": 0.14, "highest_NQR_line_MHz": 0.107}, "H7": {"Vzz_1e21_V_per_m2": 2.02, "asymmetry": 0.04, "isotope": "2H", "quadrupole_coupling_size_MHz": 0.139, "highest_NQR_line_MHz": 0.106}, "H8": {"Vzz_1e21_V_per_m2": 2.0, "asymmetry": 0.06, "isotope": "2H", "quadrupole_coupling_size_MHz": 0.138, "highest_NQR_line_MHz": 0.106}, "H9": {"Vzz_1e21_V_per_m2": 1.96, "asymmetry": 0.03, "isotope": "2H", "quadrupole_coupling_size_MHz": 0.135, "highest_NQR_line_MHz": 0.103}}}, "structure": {"cell": {"a": 10.753, "b": 8.984, "c": 11.655, "beta": 102.14}, "sites": [["K", "4i", 0.2378, 0, 0.1537], ["B", "4i", 0.0609, 0, 0.7235], ["B", "4i", 0.1418, 0, 0.8728], ["B", "4i", 0.3801, 0, 0.8014], ["B", "8j", 0.1467, 0.16, 0.7853], ["B", "8j", 0.1547, 0.0995, 0.6425], ["B", "8j", 0.2062, 0.34, 0.2586], ["B", "8j", 0.2128, 0.4007, 0.1162], ["C", "4i", 0.2934, 0, 0.661], ["C", "4i", 0.3087, 0, 0.4562], ["O", "4i", 0.3674, 0, 0.3756], ["N", "4i", 0.3639, 0, 0.5699], ["H", "4i", 0.0519, 0, 0.3051], ["H", "4i", 0.0822, 0, 0.9486], ["H", "4i", 0.2045, 0, 0.4382], ["H", "4i", 0.4621, 0, 0.5935], ["H", "4i", 0.4924, 0, 0.8155], ["H", "8j", 0.0932, 0.2723, 0.7991], ["H", "8j", 0.1198, 0.1653, 0.5533], ["H", "8j", 0.1491, 0.2365, 0.2847], ["H", "8j", 0.1629, 0.3303, 0.032]], "relaxed_in": "r²SCAN+rVV10", "starting_structure": "a measured one from the Crystallography Open Database"}, "ground_state": {"method": "r²SCAN+rVV10", "program": "dft", "energy_above_hull_meV_per_atom": 202, "magnetic_order": "none"}, "notes_on_the_results": {"notes": ["By Löwdin's projections, B3's p orbital along the axis of Vzz holds 0.97 electrons, and the two across it 0.68 each on average; B5's p orbital along the axis of Vzz holds 0.98 electrons, and the two across it 0.68 each on average; B6's p orbital along the axis of Vzz holds 0.97 electrons, and the two across it 0.69 each on average. These counts move charge from anions to cations, so they compare only between sites with like neighbours, and to about 0.03 electron. In our tests such counts followed large changes of a gradient, but not always those of about 10%."]}, "run_times": {"this_property": ["r²SCAN+rVV10 single point with electric field gradients (58 atoms, 96 k-points): 18 s on 16 vCPUs (AMD EPYC).", "r²SCAN+rVV10 single point (58 atoms, 96 k-points): 28 s on 16 vCPUs (AMD EPYC).", "Together these used 12 vCPU-minutes."]}}